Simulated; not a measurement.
{"formula": "Zr2TiN", "space_group": "Immm", "property": "surface energy and work function", "of": {"face": "(0 1 1)", "terminations": ["Zr, with N at 0.58 Å beneath it as cut", "Ti, with Zr at 1.31 Å beneath it as cut"]}, "method": {"name": "r²SCAN on a slab", "program": "dft", "known_error": "In our r²SCAN tests, work functions were 0.2 eV too low on average and up to 0.7 (37 faces of 16 crystals), and five elements' mean surface energies within 21% of measurement; compounds' are untested."}, "notes": ["The surface stress is rough: in our test on one face of a metal, it went from 0.8 to 1.9 N/m with the mesh and the thickness.", "The cut breaks 27.9 Zr–Ti (3.04 to 3.46 Å), 11.2 Zr–Zr (3.27 Å) and 5.6 Ti–N (2.04 Å) bonds per nm², for the two new faces together.", "The slab's two sides differ, so its energy and stress are their means, and any pair of numbers is in the order of the terminations.", "The slab is bare and stoichiometric. A learned potential (PET-OMat) chose its cut and starting positions, from which r²SCAN relaxed it, with its middle held. A reconstruction may have been missed, and no other thickness was tried."], "structure": {"cell": {"a": 3.326, "b": 4.084, "c": 9.965}, "sites": [["Zr", "4i", 0, 0, 0.3471], ["Ti", "2a", 0, 0, 0], ["N", "2d", 0.5, 0, 0.5]], "relaxed_in": "r²SCAN", "starting_structure": "a calculated one from the Alexandria database", "slab": {"atoms": 16, "thickness_A": 15.1, "surface_cell": {"a": 3.33, "b": 5.64, "gamma": 72.8}}}, "values": {"mean_surface_energy_J_per_m2": 2.19, "work_function_eV": [3.44, 3.62], "mean_tensile_surface_stress_averaged_over_directions_N_per_m": 1.6, "outer_atoms_move_out_from_slab_middle_A": [{"Zr": -0.21}, {"Ti": -0.2}]}, "ground_state": {"method": "r²SCAN", "program": "dft", "energy_above_hull_meV_per_atom": 31, "magnetic_order": "none"}, "notes_on_the_results": {"notes": ["Another cut of this face gives 2.18 J/m²."]}, "run_times": {"this_property": ["The learned potential PET-OMat, first guess at the structure, which DFT may not use (4 atoms): 8 s on 4 vCPUs (Intel Xeon).", "The learned potential PET-OMat, screening and relaxations of candidate slabs, 4 runs (at most 112 atoms): from 28 s (1 face) to 91 s (14 faces) on 16 vCPUs, summing to 3.1 min.", "r²SCAN relaxation in a fixed cell, 2 runs (cell with vacuum, 5 steps): 39 s (12 atoms, 99 k-points) and 73 s (20 atoms, 81 k-points) on 4 vCPUs (Intel Xeon).", "r²SCAN relaxation in a fixed cell (32 atoms, 44 k-points, cell with vacuum, 8 steps): 5 s on one H100 GPU.", "r²SCAN single point, 5 runs: from 37 s (4 atoms, 3,332 k-points) to 1.9 min (32 atoms, 102 k-points, cell with vacuum) on 4 vCPUs (Intel Xeon), summing to 5.3 min.", "r²SCAN single point (20 atoms, 196 k-points, cell with vacuum): 20 s on 16 vCPUs (AMD EPYC).", "r²SCAN relaxation in a fixed cell (16 atoms, 121 k-points, cell with vacuum, 6 steps): 31 s on 16 vCPUs (AMD EPYC).", "r²SCAN single point (16 atoms, 170 k-points, cell with vacuum): 60 s on 16 vCPUs (Intel Xeon).", "r²SCAN single point (4 atoms, 3,060 k-points): 61 s on 4 vCPUs (Intel Xeon).", "Together these used 1.9 vCPU-hours and 5 s of an H100.", "These runs were for 4 cuts of its faces together."]}}